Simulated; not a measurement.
{"formula": "NiSb3(PO4)6", "space_group": "R3", "property": "surface energy and band edges", "of": {"face": "(1 0 -1 4)", "terminations": ["O (out of PO), with O at 0.63 Å, O at 0.85 Å, O at 0.93 Å, half a plane of P at 1.10 Å, O at 1.82 Å, half a plane of O at 2.18 Å and P2O at 2.44 Å beneath it as cut", "half a plane of O, with O at 0.61 Å, O at 0.83 Å, O at 0.94 Å, half a plane of P at 1.09 Å, O at 1.81 Å, O at 2.10 Å, P (out of PO) at 2.31 Å and PO at 2.44 Å beneath it as cut"]}, "method": {"name": "r²SCAN+U (U = 2.4 eV on Ni) on a slab", "program": "dft"}, "notes": ["The cut isn't flat, but goes round some atoms.", "The cut breaks 5.0 Sb–O (1.95 to 1.96 Å) and 3.0 Ni–O (1.95 to 1.97 Å) bonds per nm², for the two new faces together.", "The slab's two sides differ, so its energy and stress are their means, and any pair of numbers is in the order of the terminations.", "In the slab, the orbitals that have a U started from the crystal's own filling. The free atoms were slightly shaken. The outer ions' other fillings weren't searched, and one may lie lower.", "The slab is bare and stoichiometric. A learned potential (PET-OMat) chose its cut and starting positions, from which r²SCAN+U relaxed it, with its middle held.", "The values leave out spin–orbit coupling.", "The remaining notes are on the crystal's structure and ground state.", "In our tests on oxides, the gap in r²SCAN with a U missed measured ones by 0.5 eV on average, and was about as often too wide as too narrow.", "r²SCAN+U can choose the wrong magnetic order, or give one to a crystal that really has none."], "caution": "Some of these results are doubtful; see the notes after them.", "structure": {"cell": {"a": 8.273, "c": 22.217}, "sites": [["Ni", "3a", 0, 0, -0.0009], ["Sb", "3a", 0, 0, 0.2092], ["Sb", "3a", 0, 0, 0.4945], ["Sb", "3a", 0, 0, 0.7034], ["P", "9b", 0.0025, 0.7127, 0.6033], ["P", "9b", 0.004, 0.2848, 0.0994], ["O", "9b", 0.0001, 0.8028, 0.5426], ["O", "9b", 0.0334, 0.2027, 0.4418], ["O", "9b", 0.0835, 0.2213, 0.7537], ["O", "9b", 0.0855, 0.2201, 0.0515], ["O", "9b", 0.1429, 0.4612, 0.8279], ["O", "9b", 0.1647, 0.6969, 0.9301], ["O", "9b", 0.1968, 0.7565, 0.6176], ["O", "9b", 0.1976, 0.7532, 0.319]], "relaxed_in": "r²SCAN+U (U = 2.4 eV on Ni)", "starting_structure": "a calculated one from the Alexandria database", "slab": {"atoms": 102, "thickness_A": 13.2, "surface_cell": {"a": 8.27, "b": 12.09, "gamma": 90.0}}}, "values": {"mean_surface_energy_J_per_m2": null, "ionisation_energy_eV": null, "electron_affinity_eV": null}, "ground_state": {"method": "r²SCAN+U", "program": "dft", "energy_above_hull_meV_per_atom": 13, "magnetic_order": "ferromagnetic", "kind_of_order_is_decided_in_this_method": false}, "notes_on_the_results": {"notes": ["The slab, or the cell that it's set against, may not have kept the crystal's state of spins and orbitals, since the slab has under a quarter of that cell's gap. So its figures are unreliable, and none is given as a value.", "The remaining notes are on the crystal's structure and ground state.", "The magnetic order is undecided, since the lowest states are too close to rank with confidence. The spins lie 8.3 Å or more apart and hardly couple, so they would be paramagnetic at all but the lowest temperatures."], "on_the_method": {"known_error": "None applies, since it gives no value."}}, "run_times": {"this_property": ["The learned potential PET-OMat, first guess at the structure, which DFT may not use (34 atoms): 12 s on 4 vCPUs (Intel Xeon).", "The learned potential PET-OMat, screening and relaxations of candidate slabs, 6 runs: from 7 s (at most 96 atoms) to 17 min (at most 200 atoms, 12 faces) on 16 vCPUs, summing to 33 min.", "r²SCAN+U single point, 28 runs (spin-polarised): from 24 s (34 atoms, 36 k-points) to 66 min (102 atoms, 49 k-points, cell with vacuum) on 16 vCPUs (Intel Xeon), summing to 6.2 h.", "r²SCAN+U single point, 2 runs (170 atoms, 35 k-points, spin-polarised, cell with vacuum): 34 to 56 min each on 32 vCPUs (Intel Xeon).", "r²SCAN+U relaxation in a fixed cell, 15 runs (spin-polarised): from 81 s (34 atoms, 36 k-points, 6 steps) to 57 min (102 atoms, 25 k-points, cell with vacuum, 14 steps) on 16 vCPUs, summing to 3.0 h.", "r²SCAN+U single point with band energies, 2 runs (102 atoms, bands at 20 k-points, spin-polarised, cell with vacuum): 5.0 min (16 k-points) and 18 min (49 k-points) on 16 vCPUs (Intel Xeon).", "r²SCAN+U single point with band energies (34 atoms, 16 k-points, bands at 1 k-point, spin-polarised): 38 s on 4 vCPUs (Intel Xeon).", "HSE06 single point with band energies (34 atoms, 16 k-points, bands at 3 k-points, spin-polarised): 3.3 min on 16 vCPUs (Intel Xeon).", "HSE06 single point (68 atoms, 4 k-points, spin-polarised, cell with vacuum): 6.3 h on 16 vCPUs (Intel Xeon).", "HSE06 single point, unfinished (68 atoms, 9 k-points, spin-polarised, cell with vacuum): 10 h on 16 vCPUs (Intel Xeon).", "Together these used 474 vCPU-hours.", "These runs were for 6 cuts of its faces together."]}}